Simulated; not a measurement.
{"formula": "GeSe2", "space_group": "I-42d", "property": "electric field gradients and quadrupole couplings", "method": {"name": "r²SCAN+rVV10", "program": "dft", "known_error": "In our tests on 74 crystals, 83 quadrupole couplings of various elements lay typically 10% from the measured ones, and within 25% four times in five, though small ones can be far off."}, "notes": ["The gradients are for atoms at rest. Vzz is the tensor's principal value of largest size. A coupling is the size of eQVzz/h, for the isotope's tabulated quadrupole moment Q (Stone, IAEA, INDC(NDS)-0833, 2021).", "The remaining notes are on the crystal's structure and ground state.", "The gap in r²SCAN+rVV10 is typically 20 to 30% too narrow, by our tests."], "values": {"sites": {"Ge": {"Vzz_1e21_V_per_m2": 1.57, "asymmetry": 0.0, "Vzz_axis": "along c", "isotope": "73Ge", "quadrupole_coupling_size_MHz": 7.42, "highest_NQR_line_MHz": 1.24}, "Se": {"Vzz_1e21_V_per_m2": -41.7, "asymmetry": 0.47}}}, "structure": {"cell": {"a": 5.798, "c": 9.629}, "sites": [["Ge", "4a", 0, 0, 0], ["Se", "8d", 0.2474, 0.25, 0.125]], "relaxed_in": "r²SCAN+rVV10", "starting_structure": "a calculated one from the Materials Project"}, "ground_state": {"method": "r²SCAN+rVV10", "program": "dft", "energy_above_hull_meV_per_atom": 0, "magnetic_order": "none"}, "notes_on_the_results": {"notes": ["By Löwdin's projections, Ge's p orbital along the axis of Vzz holds 0.76 electrons, and the two across it 0.76 each on average. These counts move charge from anions to cations, so they compare only between sites with like neighbours, and to about 0.03 electron. So small an imbalance says little about the gradient."]}, "run_times": {"this_property": ["r²SCAN+rVV10 single point with electric field gradients (6 atoms, 245 k-points): 24 s on 4 vCPUs (Intel Xeon).", "r²SCAN+rVV10 single point (6 atoms, 245 k-points): 9 s on 4 vCPUs (AMD EPYC).", "Together these used 2.2 vCPU-minutes."]}}